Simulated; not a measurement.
{"formula": "SrCaMnTiO6", "space_group": "P2_1", "property": "Bader charges", "method": {"name": "r²SCAN+U (U = 1.7 eV on Mn and 1.4 eV on Ti), with Bader's analysis of the density", "program": "our DFT code", "known_error": "In our tests on over 100 crystals, our DFT code's and VASP's mean charges of an element differed by 0.01 e in the median, and by about 0.3 e at most, in perchlorates, where our DFT code's match a calculation with all the electrons."}, "notes": ["A Bader charge is not an oxidation state: in a salt it's usually smaller, and in an alloy it also counts how the atoms share the space.", "Our own script averages the atoms' charges, and gives any maximum of the density on a bond between two like atoms of a non-metal or metalloid to those atoms.", "The remaining notes are on the crystal's structure and ground state.", "In our tests on oxides, the gap in r²SCAN with a U missed measured ones by 0.5 eV on average, and was about as often too wide as too narrow.", "r²SCAN+U can choose the wrong magnetic order, or give one to a crystal that really has none."], "values": {"mean_charges_e": {"Sr": 1.61, "Ca": 1.62, "Mn": 2.03, "Ti": 2.36, "O": -1.27}, "mean_basin_volumes_Å3": {"Sr": 14.8, "Ca": 11.4, "Mn": 6.5, "Ti": 6.7, "O": 12.0}}, "structure": {"cell": {"a": 5.402, "b": 5.393, "c": 7.624, "beta": 90.04}, "sites": [["Sr", "2a", 0.2471, 0, 0.0005], ["Ca", "2a", 0.2523, 0.9666, 0.4998], ["Mn", "2a", 0.2484, 0.4877, 0.2539], ["Ti", "2a", 0.2484, 0.4871, 0.745], ["O", "2a", 0.0177, 0.7631, 0.7679], ["O", "2a", 0.0239, 0.7562, 0.2323], ["O", "2a", 0.1925, 0.4976, 0.4963], ["O", "2a", 0.2898, 0.4872, 0.0034], ["O", "2a", 0.474, 0.2203, 0.2827], ["O", "2a", 0.4827, 0.2139, 0.7172]], "relaxed_in": "r²SCAN+U (U = 1.7 eV on Mn and 1.4 eV on Ti)", "starting_structure": "a calculated one from the Materials Project"}, "ground_state": {"method": "r²SCAN+U", "program": "our DFT code", "energy_above_hull_meV_per_atom": 12, "magnetic_order": "antiferromagnetic"}, "run_times": {"this_property": ["Our DFT code, r²SCAN+U single point with Bader charges (40 atoms, 96 k-points, spin-polarised): 2.3 min on 16 vCPUs (AMD EPYC)."]}}